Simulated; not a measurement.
{"material": "amorphous SiO₂/largely crystalline HfO₂ with an oxide layer of 75% Sm and 25% Ga", "family": "dipole layers between amorphous silica and largely crystalline hafnia", "design": {"dopant": "Sm", "codopant": "Ga", "share": 25}, "added_cations_1e14_per_cm2": {"Ga": 1.81, "Sm": 5.44}, "method": "Learned potentials made this structure. NEP89 quenched the two films, and PET-MAD relaxed them, and then, with every mass set to 25 u, melted the middle of the stack at 5000 K, held it at 3200 K for 4.5 ps, cooled it to 1400 K in 9 ps and then to 100 K, and relaxed it. r²SCAN in our DFT code at 500 eV (PAW, Γ point, dipole correction) then relaxed it for up to 12 steps, towards 0.12 eV/Å. Atoms tagged 0 stayed where the potentials put them, and those tagged 2 moved as one body. The undoped stacks' and crystalline oxides' values were calculated beforehand in our DFT code, with the same PAW files. A threshold shift is the vacuum step of a blank, which is the same stack with a layer of HfO₂, less this stack's. The learned potential is poor for open 4f shells, so it melted Y in place of Sm, and only the DFT relaxation tells the two apart. There Sm is trivalent, with its 4f electrons held in the core, so their levels are left out of the gap.", "check_against_measurements": "This method missed its check: for six elements, differences between mean shifts were 0.32 V off, where 0.25 was allowed and predicting no change gives 0.44. That supports a large change's direction, and not its size. The other quantities are unchecked. No measured shift was compared for Ga. No measured shift was compared for Sm.", "limits": "There is no silicon channel, gate metal or fixed charge, and the layer was put at the interface by hand. The potentials have no explicit long-range electrostatics. PET-MAD's energies favour large dipoles more than r²SCAN's do, so it probably exaggerates differences between layers. The slab's free faces can set its gap. The melt's height is fixed by an assumed volume for each oxide, which the added thickness mostly repeats.", "note": "This is one small glass. Its step scatters from glass to glass by 0.6 to 1.2 V, depending on the layer, so only the mean of many is a prediction. A state's shares are as our DFT code divides it among the atoms, and another division would give other shares.", "caution": "Some of these results are doubtful; see the notes after them.", "zero_of_the_shifts": "The blank only adds HfO₂ to HfO₂, which should shift nothing, yet its vacuum step lies 0.26 ± 0.05 V from that of the stack with no layer, for an unknown cause. So the zero of these shifts is unsure by about that much, and those from the blank were mostly more negative than the measured ones.", "threshold_shift_of_all_cells_V": {"mean": -0.354, "standard_error": 0.072, "cells": 126, "mean_from_the_stack_with_no_layer": -0.102}, "r2SCAN": {"vacuum_step_hafnia_less_silica_eV": -0.86, "slab_gap_eV": 3.522, "highest_filled_state_shares": {"O": 0.94, "Si": 0.0, "Hf": 0.04, "Ga": 0.0, "Sm": 0.02}, "lowest_empty_state_shares": {"O": 0.4, "Si": 0.0, "Hf": 0.59, "Ga": 0.0, "Sm": 0.0}, "threshold_shift_V": -0.815, "largest_force_left_eV_per_angstrom": 0.026, "dopants": {"Ga": {"effective_coordination_number": 3.61, "oxygen_bond_angstrom": 1.813, "share_of_its_oxygens_on_Si": 0.75, "share_of_its_oxygens_on_Hf": 0.25}, "Sm": {"effective_coordination_number": 5.85, "oxygen_bond_angstrom": 2.342, "share_of_its_oxygens_on_Si": 0.23, "share_of_its_oxygens_on_Hf": 0.85}}, "Si_O_Si_bridges": 42, "oxygens_on_one_Si": 12, "O_O_bonds": 0}, "structure_from_the_learned_potentials": {"cell_angstrom": [10.5, 10.5, 29.0], "elements": "O O O Si O O O Si Si Si O O O O Si O O O O O O O O O O Si Si O O O Si Si O Si O O Si O O O Si Si Si O Si O O Si O O O O O O O O Si O Si O O Si Si O Si O Si Si O Si O O O Hf O O Hf O O Hf O O O Hf O O Hf Hf Hf O O Hf Hf O O O Hf Hf O O O O O O O Hf O Hf Hf Hf O O O O O O O Hf O O Hf O O Hf O Hf O O O Hf Hf O Hf O O O O O O O O Hf Hf O Ga O O Sm Sm Sm O Ga O O O O Sm O O Sm O O Sm O", "tags": "10011101101011011000001010011010111000100000101001110010001011000011011122122111111212222111221121222212211112121222111122112111111121211222212111111111111111111111", "positions_angstrom": [[6.45, 1.103, 11.759], [8.244, 7.063, 5.089], [1.873, 1.411, 6.909], [5.65, 4.591, 11.893], [9.775, 6.11, 11.233], [1.978, 6.21, 10.153], [1.326, 9.439, 7.178], [8.127, 6.238, 10.974], [9.76, 2.546, 9.561], [7.905, 9.722, 8.385], [7.2, 5.047, 11.592], [9.821, 8.393, 6.368], [7.723, 1.786, 14.07], [1.508, 6.317, 12.589], [4.308, 3.884, 6.298], [1.841, 0.285, 11.701], [6.188, 2.246, 9.33], [9.495, 9.501, 8.714], [7.973, 9.884, 5.174], [5.726, 4.216, 5.574], [7.394, 2.097, 5.442], [3.8, 10.243, 7.403], [8.454, 3.424, 17.357], [7.485, 3.846, 7.491], [7.776, 6.113, 9.373], [7.238, 3.66, 5.878], [0.405, 1.994, 6.658], [0.517, 2.386, 10.581], [9.179, 7.625, 14.063], [1.698, 5.361, 7.645], [7.896, 8.241, 13.286], [2.68, 9.256, 8.025], [4.87, 3.955, 10.574], [2.086, 9.34, 11.085], [8.56, 1.664, 10.184], [7.784, 0.582, 7.504], [1.443, 4.853, 6.114], [3.001, 4.612, 5.604], [6.158, 7.703, 17.21], [8.394, 4.509, 5.1], [8.338, 4.94, 8.349], [3.43, 1.327, 7.298], [1.965, 6.646, 8.584], [0.536, 7.417, 8.641], [6.805, 0.664, 13.285], [4.382, 4.26, 7.902], [9.265, 4.084, 9.386], [0.031, 8.687, 7.77], [7.431, 8.528, 7.346], [2.398, 9.652, 9.539], [3.324, 8.583, 11.763], [8.001, 9.922, 13.182], [0.649, 3.451, 6.021], [0.347, 5.81, 5.311], [7.022, 10.113, 9.682], [4.195, 2.248, 6.211], [9.213, 5.822, 5.626], [9.158, 5.789, 7.253], [7.02, 1.177, 10.228], [9.852, 1.128, 5.778], [4.693, 5.825, 12.384], [0.915, 1.572, 11.949], [8.248, 0.815, 5.95], [3.086, 7.684, 7.965], [8.273, 8.459, 5.931], [10.147, 2.132, 8.053], [0.784, 6.754, 11.191], [4.814, 3.137, 9.145], [3.798, 1.894, 8.77], [1.811, 3.052, 14.398], [0.751, 8.381, 11.184], [7.741, 7.621, 11.76], [9.078, 1.035, 21.635], [5.154, 9.872, 22.336], [3.116, 1.941, 18.264], [3.88, 2.729, 23.533], [5.354, 6.192, 22.023], [9.388, 7.942, 21.207], [7.166, 6.818, 21.074], [2.365, 4.326, 19.861], [3.047, 9.894, 18.942], [9.834, 5.973, 19.808], [8.024, 9.232, 16.098], [2.774, 7.755, 23.279], [4.045, 4.392, 18.718], [0.986, 4.405, 21.84], [5.248, 2.659, 21.993], [7.708, 0.992, 23.171], [0.316, 6.402, 21.823], [0.327, 3.583, 14.791], [0.769, 0.97, 17.945], [6.014, 9.522, 16.014], [2.534, 4.408, 23.142], [3.335, 9.71, 23.728], [8.796, 3.693, 21.228], [8.689, 5.317, 15.248], [10.415, 2.603, 22.1], [1.84, 0.843, 19.604], [5.953, 8.141, 22.825], [6.802, 5.98, 23.52], [3.74, 4.312, 21.497], [6.268, 4.378, 21.616], [5.453, 9.478, 20.272], [8.668, 9.514, 23.133], [1.079, 8.35, 22.37], [4.671, 5.172, 14.605], [5.962, 0.269, 17.527], [7.841, 7.053, 15.909], [7.787, 3.426, 19.351], [7.929, 7.614, 22.694], [8.425, 1.486, 18.997], [9.076, 2.662, 23.652], [1.436, 4.308, 17.965], [1.403, 2.738, 23.705], [1.504, 6.164, 23.584], [1.058, 0.746, 22.164], [0.417, 9.849, 19.787], [5.284, 5.956, 17.951], [8.064, 9.241, 19.193], [5.109, 3.32, 16.023], [10.165, 9.842, 21.571], [3.807, 7.782, 21.621], [1.862, 6.243, 20.192], [2.817, 7.516, 16.13], [6.091, 0.049, 23.911], [6.77, 0.405, 19.321], [3.967, 9.199, 15.961], [9.902, 0.831, 15.841], [2.208, 2.112, 15.694], [3.949, 8.278, 19.683], [3.415, 3.487, 16.984], [1.142, 6.382, 15.957], [7.84, 4.306, 23.018], [3.807, 5.572, 16.46], [6.371, 0.931, 21.606], [2.897, 4.22, 14.515], [6.111, 2.484, 19.731], [6.601, 2.745, 23.501], [9.232, 6.038, 23.03], [3.757, 0.933, 21.657], [3.959, 6.02, 23.542], [8.246, 7.148, 19.42], [2.633, 1.129, 23.304], [6.279, 5.591, 15.839], [3.296, 7.005, 12.576], [9.208, 7.32, 17.531], [3.34, 7.274, 18.057], [7.29, 3.591, 15.5], [9.682, 9.79, 17.562], [0.039, 5.791, 14.3], [6.67, 7.878, 14.296], [9.273, 0.725, 14.206], [10.101, 1.115, 12.698], [5.761, 3.854, 13.345], [1.851, 2.502, 12.892], [1.33, 8.846, 16.846], [2.633, 0.163, 16.799], [3.65, 6.978, 14.353], [5.708, 0.141, 14.297], [10.466, 2.73, 16.937], [1.252, 2.624, 20.318], [7.163, 5.404, 18.685], [0.727, 6.512, 18.154], [5.051, 6.581, 19.861]]}, "structure_after_r2SCAN": {"cell_angstrom": [10.5, 10.5, 29.0], "elements": "O O O Si O O O Si Si Si O O O O Si O O O O O O O O O O Si Si O O O Si Si O Si O O Si O O O Si Si Si O Si O O Si O O O O O O O O Si O Si O O Si Si O Si O Si Si O Si O O O Hf O O Hf O O Hf O O O Hf O O Hf Hf Hf O O Hf Hf O O O Hf Hf O O O O O O O Hf O Hf Hf Hf O O O O O O O Hf O O Hf O O Hf O Hf O O O Hf Hf O Hf O O O O O O O O Hf Hf O Ga O O Sm Sm Sm O Ga O O O O Sm O O Sm O O Sm O", "tags": "10011101101011011000001010011010111000100000101001110010001011000011011122122111111212222111221121222212211112121222111122112111111121211222212111111111111111111111", "positions_angstrom": [[6.268, 1.146, 11.644], [8.244, 7.063, 5.089], [1.873, 1.411, 6.909], [5.558, 4.595, 11.881], [9.675, 6.186, 11.212], [1.929, 6.199, 10.142], [1.326, 9.439, 7.178], [8.014, 6.254, 10.944], [9.718, 2.533, 9.555], [7.905, 9.722, 8.385], [7.123, 5.048, 11.595], [9.821, 8.393, 6.368], [7.566, 1.798, 13.894], [1.412, 6.399, 12.536], [4.308, 3.884, 6.298], [1.842, 0.265, 11.705], [6.182, 2.268, 9.233], [9.495, 9.501, 8.714], [7.973, 9.884, 5.174], [5.726, 4.216, 5.574], [7.394, 2.097, 5.442], [3.8, 10.243, 7.403], [8.097, 3.477, 17.392], [7.485, 3.846, 7.491], [7.709, 6.09, 9.342], [7.238, 3.66, 5.878], [0.405, 1.994, 6.658], [0.444, 2.319, 10.591], [8.857, 7.657, 14.004], [1.698, 5.361, 7.645], [7.598, 8.265, 13.192], [2.68, 9.256, 8.025], [4.832, 3.939, 10.55], [2.071, 9.347, 11.044], [8.494, 1.673, 10.157], [7.784, 0.582, 7.504], [1.443, 4.853, 6.114], [3.001, 4.612, 5.604], [5.804, 7.742, 17.072], [8.394, 4.509, 5.1], [8.338, 4.94, 8.349], [3.43, 1.327, 7.298], [1.965, 6.646, 8.584], [0.536, 7.417, 8.641], [6.587, 0.694, 13.175], [4.382, 4.26, 7.902], [9.266, 4.09, 9.386], [0.031, 8.687, 7.77], [7.431, 8.528, 7.346], [2.377, 9.705, 9.51], [3.313, 8.556, 11.659], [7.724, 9.925, 13.056], [0.649, 3.451, 6.021], [0.347, 5.81, 5.311], [6.985, 10.113, 9.651], [4.195, 2.248, 6.211], [9.213, 5.822, 5.626], [9.158, 5.789, 7.253], [6.952, 1.186, 10.168], [9.852, 1.128, 5.778], [4.592, 5.825, 12.328], [0.808, 1.465, 11.941], [8.248, 0.815, 5.95], [3.086, 7.684, 7.965], [8.273, 8.459, 5.931], [10.147, 2.132, 8.053], [0.71, 6.802, 11.132], [4.8, 3.139, 9.128], [3.798, 1.894, 8.77], [1.55, 3.114, 14.339], [0.708, 8.426, 11.102], [7.544, 7.636, 11.66], [8.684, 1.097, 21.597], [4.76, 9.934, 22.298], [2.775, 2.021, 18.327], [3.486, 2.791, 23.495], [4.959, 6.254, 21.985], [8.994, 8.009, 21.167], [6.801, 6.838, 21.055], [1.986, 4.411, 19.839], [2.654, 9.946, 18.934], [9.474, 6.04, 19.785], [7.662, 9.3, 15.964], [2.38, 7.817, 23.242], [3.717, 4.497, 18.734], [0.592, 4.467, 21.802], [4.853, 2.721, 21.955], [7.314, 1.054, 23.133], [-0.078, 6.463, 21.785], [0.014, 3.556, 14.633], [0.434, 1.048, 17.93], [5.665, 9.563, 15.903], [2.14, 4.47, 23.104], [2.941, 9.772, 23.69], [8.4, 3.742, 21.185], [8.432, 5.344, 15.278], [10.021, 2.665, 22.062], [1.47, 0.91, 19.606], [5.559, 8.202, 22.787], [6.408, 6.042, 23.482], [3.346, 4.374, 21.459], [5.874, 4.44, 21.578], [5.024, 9.545, 20.234], [8.274, 9.575, 23.095], [0.685, 8.412, 22.332], [4.39, 5.132, 14.55], [5.518, 0.283, 17.445], [7.516, 7.084, 15.821], [7.396, 3.447, 19.323], [7.535, 7.676, 22.656], [7.999, 1.48, 18.937], [8.682, 2.724, 23.614], [1.163, 4.413, 17.917], [1.009, 2.8, 23.667], [1.11, 6.225, 23.546], [0.664, 0.808, 22.126], [0.033, 9.909, 19.755], [4.95, 6.035, 17.904], [7.604, 9.273, 19.185], [4.748, 3.352, 15.954], [9.771, 9.904, 21.533], [3.413, 7.844, 21.583], [1.536, 6.341, 20.171], [2.553, 7.514, 16.023], [5.697, 0.111, 23.873], [6.319, 0.439, 19.264], [3.634, 9.221, 15.771], [9.64, 0.879, 15.75], [1.936, 2.285, 15.706], [3.542, 8.311, 19.65], [3.122, 3.541, 17.051], [0.876, 6.412, 15.818], [7.446, 4.368, 22.98], [3.494, 5.574, 16.397], [5.977, 0.993, 21.568], [2.558, 4.345, 14.287], [5.708, 2.517, 19.67], [6.207, 2.806, 23.463], [8.838, 6.1, 22.992], [3.363, 0.995, 21.619], [3.565, 6.082, 23.504], [7.86, 7.178, 19.4], [2.239, 1.19, 23.266], [5.983, 5.612, 15.762], [3.21, 7.011, 12.519], [8.792, 7.396, 17.489], [3.058, 7.336, 17.964], [7.0, 3.551, 15.438], [9.269, 9.894, 17.549], [-0.239, 5.794, 14.121], [6.351, 7.898, 14.162], [9.067, 0.699, 14.101], [10.004, 0.872, 12.617], [5.593, 3.836, 13.316], [1.671, 2.404, 12.917], [1.019, 8.821, 16.822], [2.325, 0.208, 16.754], [3.49, 6.98, 14.298], [5.466, 0.247, 14.199], [10.169, 2.856, 16.89], [0.846, 2.706, 20.266], [6.79, 5.443, 18.666], [0.406, 6.691, 18.067], [4.733, 6.698, 19.805]]}, "notes_on_the_results": {"known_limit": "Where our DFT code holds a lanthanide's 4f shell in the core, it uses pslibrary's PAW files with an added f projector. That projector was set by agreement with VASP, so a repeat in VASP isn't wholly independent. "}, "run_times": ["melt and quench of 2 cells with the learned potential PET-MAD, 64 runs (164 atoms): 3,313 to 5,301 s each on 4 vCPUs (AMD EPYC, Intel Xeon).", "r²SCAN relaxation in our DFT code, 128 runs (164 atoms): 157 to 1,051 s each on 16 vCPUs (AMD EPYC, Intel Xeon).", "HSE06 single point in our DFT code, 4 runs (164 atoms): 526 to 1,251 s each on 16 vCPUs (AMD EPYC, Intel Xeon)."]}